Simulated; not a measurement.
{"formula": "Ba(OCN)I", "space_group": "Pnma", "property": "lattice thermal conductivity", "of": {"temperature_K": 300}, "method": {"name": "the phonons' Boltzmann equation with three-phonon, four-phonon and isotope scattering, and wave-like tunnelling between branches, on forces from r²SCAN", "program": "The DFT code, phono3py 4.13 and FourPhonon 1.3, with our own scripts for the force constants", "known_error": "In our tests near 300 K, some in PBEsol, crystals that were too anharmonic for this method or had imaginary modes came out at 0.3 to 4 times the measured value."}, "notes": ["The crystal is taken as perfectly ordered, and any mixing of its elements on one kind of site, as in a solid solution, would usually lower the conductivity, and greatly if their masses differ widely.", "Wavevectors q are in the reciprocal axes of the conventional cell.", "The values leave out spin–orbit coupling.", "The remaining notes are on the crystal's structure and ground state.", "The gap in r²SCAN is typically 20 to 30% too narrow, by our tests.", "With spin–orbit coupling a gap in r²SCAN is usually too narrow, so it needn't be nearer the real one than the gap without."], "caution": "Some of these results are doubtful; see the notes after them.", "structure": {"cell": {"a": 8.58, "b": 4.652, "c": 11.952}, "sites": [["Ba", "4c", 0.2375, 0.25, 0.1517], ["C", "4c", 0.1174, 0.25, 0.4489], ["O", "4c", 0.069, 0.25, 0.3538], ["N", "4c", 0.1627, 0.25, 0.5427], ["I", "4c", 0.0904, 0.25, 0.8567]], "relaxed_in": "r²SCAN", "starting_structure": "a calculated one from the Open Quantum Materials Database"}, "values": {"conductivity_W_per_m_K": null}, "ground_state": {"method": "r²SCAN", "program": "dft", "energy_above_hull_meV_per_atom": 45, "magnetic_order": "none"}, "notes_on_the_results": {"notes": ["The conductivity isn't settled, since the calculation gives its phonons a mean width of 8.8% of their frequencies, which is too wide for the method, whose limit is 8%. That width may be the method's error, since the crystal has stiff bonds, with phonons up to 2282 cm⁻¹, and where such bonds swing, as in a molecular ion, this method can overstate four-phonon scattering. Without four-phonon scattering, whose calculated rates are unsure once they are so high, the mean width would be 1.9%. The fitted force constants give no imaginary phonon.", "The solution itself came to 1.11 W/(m K), as a mean over directions. That and the figures below may be far off, and count as no values. In our tests, crystals that were too anharmonic mostly came out at 0.4 to 0.9 times their measured conductivities, but CuI at 4 times. The force constants were fitted to the forces in 70 randomly displaced supercells, with Born charges found by perturbation theory with r²SCAN.", "By direction, the solution came to 0.91 W/(m K) along a, 1.28 along b and 1.15 along c.", "The heat capacity is 1.36 MJ/(m³ K). In displacements as large as classical thermal motion's, the cubic forces are 17% of the harmonic ones. The strongest bonds set that figure, which says little of a loosely held atom. Over all the modes, most of which carry little heat, the phonons' widths are on average 8.8% of their frequencies, and would be 1.9% without four-phonon scattering. Four-phonon collisions make 24% of the scattering of those that carry the heat.", "Half of the heat is carried by phonons below 37 cm⁻¹, and nine tenths below 71, in a spectrum that reaches 2282 and whose widest gap runs from 1296 to 2214. Half is carried by free paths of over 12 nm, in modes that hold 1.7% of the heat capacity. Half is carried by phonons that are faster than 1.6 km/s, and half by those that live longer than 7.5 ps. These medians follow whichever modes still carry the heat, so more scattering can raise them.", "By frequency, 16% of the heat is carried below 20 cm⁻¹, and from there, in steps of 10 cm⁻¹, the shares are 22, 18, 19, 11, 4, 3, 2 and 2%, with 3% above 100. By branch, counted from the lowest at each wavevector, the first 6 carry 23, 18, 23, 7, 7 and 2%, and the other 54 together 19%.", "These are the 8 modes with the largest shares of the heat on this mesh of 385 wavevectors, each with its number of equivalent wavevectors, its frequency, speed and lifetime, and their joint share: branch 3 at q = (0, 1/11, 0), ×2, 21 cm⁻¹, 3.2 km/s, 33 ps, 3.5%; branch 3 at q = (1/7, 0, 0), ×2, 17 cm⁻¹, 3.1 km/s, 36 ps, 2.8%; branch 3 at q = (1/7, 1/11, 1/5), ×8, 33 cm⁻¹, 2.9 km/s, 9.7 ps, 2.3%; branch 1 at q = (1/7, 1/11, 0), ×4, 15 cm⁻¹, 1.7 km/s, 47 ps, 2.1%; branch 3 at q = (0, 1/11, 1/5), ×4, 29 cm⁻¹, 3.1 km/s, 13 ps, 2.1%; branch 3 at q = (1/7, 1/11, 0), ×4, 28 cm⁻¹, 3.1 km/s, 13 ps, 2.0%; branch 1 at q = (1/7, 1/11, 1/5), ×8, 18 cm⁻¹, 1.7 km/s, 22 ps, 1.8%; branch 3 at q = (1/7, 0, 1/5), ×4, 26 cm⁻¹, 3.1 km/s, 12 ps, 1.8%. The modes nearest Γ also stand for the longer waves that the mesh misses, so their shares, and those of the lowest frequencies, depend on the mesh. The four-phonon rates are sampled at random, so the lifetime and share of a mode that is scattered mostly that way can be far off.", "It would be 35% higher without four-phonon scattering, the same with one isotope of each element, and the same by relaxation times, which treat every collision as resisting the flow. Tunnelling between modes gives 17% of it, or 0.19 W/(m K), which is left out of the shares of the heat above. Our own correction for the longest sound waves, which phono3py's mesh samples poorly, gives 9% of the conductivity. In grains of 100 nm, whose walls scatter every phonon, it is 0.94 W/(m K), or 85% as much. That includes 0.19 W/(m K) of tunnelling, which was calculated again with the walls' scattering added to the modes' widths. Of the heat in those grains, tunnelling aside, half is carried below 40 cm⁻¹ and nine tenths below 77, and the lowest three branches carry 59%. With tunnelling, the conductivity within such a grain is 0.75 W/(m K) along a, 1.07 along b and 1.02 along c. Tunnelling isn't calculated again for the mean values without four-phonon scattering and with one isotope of each element, but is held at 0.19 W/(m K).", "By the fitted force constants, the lowest optical mode at Γ is 43 cm⁻¹, moving the atoms mostly along b, with 58% of its kinetic energy on Ba and 37% on I; and the lowest mode of the waves that double the cell, at q = (0, 0, 1/2), is 25 cm⁻¹, moving the atoms mostly along a, with 46% of its kinetic energy on Ba and 43% on I. Under 40 cm⁻¹ the fit can be off by tens of cm⁻¹, and can hide a weak instability. A mode can be low because its atoms are heavy, so these shares needn't show which atom is held most loosely.", "At 300 K its phonons are strongly damped. Heat then also shifts their frequencies, which is left out, and can change the value by a third or more. The widths and the four-phonon share may be too high, and the conductivity too low, since the crystal has stiff bonds, with phonons up to 2282 cm⁻¹, and where such bonds swing, as in a molecular ion, this method can overstate four-phonon scattering.", "A separate calculation of its harmonic spectrum, by frozen waves, found no imaginary mode at its own wavevectors."]}, "run_times": {"this_property": ["Drawing of randomly displaced supercells: 2 s on 4 vCPUs (AMD EPYC).", "r²SCAN single point, 66 runs: from 5 s (60 atoms, 3 k-points) to 29 s (100 atoms, 6 k-points) on 16 vCPUs (AMD EPYC), summing to 15 min.", "r²SCAN single point, 8 runs (60 atoms, 2 k-points): 15 to 20 s each on 4 vCPUs (AMD EPYC), summing to 2.5 min.", "r²SCAN DFPT permittivity and Born charges with their ground state (20 atoms, 24 k-points, further k-points of its own for the field's response): 27 s on 16 vCPUs (AMD EPYC).", "phono3py and FourPhonon, phonon Boltzmann transport with three-phonon scattering and randomly sampled four-phonon processes, after a fit of force constants to given forces (20 atoms, 385 three-phonon q-points): 3.1 min on 16 vCPUs (AMD EPYC).", "Together these used 5.0 vCPU-hours."]}}